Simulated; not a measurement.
{"material": "amorphous Si₅₆Al₃₆Ba₈ oxynitride with 7% N", "family": "silicate glasses and oxynitrides", "design": {"base": "Si", "second": "Al", "second_percent": 36, "third": "Ba", "third_percent": 8, "fourth": null, "fourth_percent": 0, "nitrogen": 7}, "nominal_atomic_percent": {"Al": 13.43, "Ba": 2.98, "N": 4.39, "O": 58.31, "Si": 20.89}, "method": "One cell of this glass, which learned potentials quenched from the melt and DFT then relaxed. One cell's values scatter about the glass's. Springs kept the hot anions from pairing. So fast a quench leaves more disorder than a real glass has, and the composition may really crystallise or unmix. VASP then calculated the cells in r²SCAN+rVV10 at one k-point, without spin. A cell counts as relaxed if no force is over 0.15 eV/Å. A learned potential proposes how the ions follow a strain or a field, and directions in which it slides are pinned. That can leave one cell's modulus a fifth too high. The moduli are Voigt's averages, an upper bound. Neighbours are counted within 1.32 times the cation's usual distance to its three nearest anions, and their means are over the cations. The mean bond length averages each kind of bond's median. The formation energy is from the elements' crystals and molecules, whose runs had their own cutoff and k-meshes, with no correction. The electrons' responses are plain r²SCAN's. The spectrum is of independent electrons on a finer mesh, with the empty bands raised by HSE06's shift. Tauc's line is fitted where α is 30,000 to 200,000 per cm, and no gap is given where it ends well below the cells' lowest transitions. The index is at 633 nm, from ε∞ in a finite field, with that spectrum's dispersion.", "check_against_measurements": {"summary": "Against measurements on dense films and bulk glasses of oxides and oxynitrides, this method's mean error, and its root-mean-square error in a change, were: density 1% low and 5% (45 cases); Young's modulus 18% low and 21% (29 cases); index 1% high and 3% (34 cases); dielectric constant κ 3% low and 37% (76 cases); Tauc gap 13% low and 23% (31 cases, and 1 with no value). Over amorphous materials of all sorts, they were 1% high and 2% for 50 bond lengths, and 1% high and 13% for 53 coordination numbers. No formation energy or thermal conductivity was compared.", "properties": {"density": {"bar": "met", "least_change_taken_as_resolved": "12%"}, "Young's modulus": {"bar": "missed, with an error in a change of 21% (23% among films), against a bar of 11% and 64% for predicting no change", "least_change_taken_as_resolved": "26%"}, "refractive index": {"bar": "missed, with an error in a change of 4.1% among films, against a bar of 3.5% and 19% for predicting no change", "least_change_taken_as_resolved": "7%"}, "dielectric constant κ": {"bar": "missed, with an error in a change of 37% (45% among films), against a bar of 15% and 90% for predicting no change", "least_change_taken_as_resolved": "45%"}, "Tauc gap": {"bar": "missed, with an error in a change of 23%, against a bar of 9% and 39% for predicting no change", "least_change_taken_as_resolved": "26%"}, "mean bond length": {"bar": "missed, with an error in a change of 2.7% among films, against a bar of 2% and 22% for predicting no change", "least_change_taken_as_resolved": "4%"}, "mean coordination number": {"bar": "missed, with an error in a change of 13% (15% among films), against a bar of 10% and 69% for predicting no change", "least_change_taken_as_resolved": "17%"}}}, "atoms_in_the_cell": {"Al": 13, "Ba": 3, "N": 5, "O": 57, "Si": 21}, "density_g_per_cm3": 2.98, "youngs_modulus_gpa": 93.766, "mean_coordination": 4.405, "mean_bond_length_angstrom": 1.875, "formation_energy_ev_per_atom": -2.923, "bulk_modulus_gpa": 69.061, "shear_modulus_gpa": 36.808, "failures": [], "structure_from_the_learned_potential": {"cubic_cell_side_angstrom": 10.947, "positions_angstrom": {"Al": [[10.132, 1.183, 8.093], [2.059, 2.468, 9.314], [8.643, 4.426, 3.492], [5.264, 7.848, 3.768], [8.486, 7.869, 3.968], [6.947, 7.022, 7.669], [6.238, 9.061, 5.773], [2.928, 8.663, 5.965], [8.097, 3.195, 6.919], [6.366, 3.253, 9.828], [5.741, 2.505, 3.031], [0.143, 3.654, 6.787], [5.631, 6.47, 10.636]], "Ba": [[7.638, 10.173, 9.2], [1.876, 4.204, 1.937], [2.708, 1.056, 5.309]], "N": [[3.522, 6.341, 0.069], [10.561, 0.389, 4.286], [10.895, 5.362, 6.151], [8.548, 6.164, 7.384], [5.135, 4.735, 9.598]], "O": [[0.346, 9.164, 2.704], [7.268, 6.666, 9.463], [5.63, 6.05, 7.143], [5.365, 9.234, 2.717], [4.984, 0.908, 6.946], [4.972, 6.183, 3.371], [2.514, 7.847, 2.052], [9.602, 9.107, 0.141], [10.806, 0.546, 1.427], [6.821, 8.686, 7.339], [1.936, 7.344, 6.442], [1.153, 6.812, 4.003], [9.283, 4.986, 10.035], [4.652, 3.725, 2.266], [2.961, 8.975, 10.549], [6.855, 7.906, 4.581], [9.014, 4.907, 1.818], [7.515, 3.365, 0.114], [4.301, 3.792, 7.128], [1.375, 2.233, 3.314], [8.477, 4.225, 5.575], [4.755, 10.559, 0.555], [5.22, 2.017, 4.635], [4.588, 8.44, 5.401], [8.427, 7.788, 2.222], [2.94, 5.621, 8.369], [2.432, 4.961, 5.682], [4.842, 10.264, 8.976], [9.71, 2.897, 7.688], [6.22, 5.742, 1.137], [7.167, 9.839, 0.869], [9.667, 0.926, 9.795], [1.119, 1.712, 10.496], [6.849, 4.052, 3.215], [8.936, 10.246, 2.525], [8.988, 6.201, 4.398], [0.907, 7.525, 0.04], [5.48, 8.201, 10.332], [3.404, 1.57, 8.86], [7.355, 1.839, 6.278], [0.367, 9.678, 6.406], [2.337, 9.216, 4.377], [5.997, 1.611, 9.361], [1.671, 3.47, 7.751], [0.543, 9.412, 9.11], [9.314, 0.126, 6.941], [6.878, 3.807, 8.086], [0.899, 0.781, 7.95], [9.247, 9.042, 5.019], [0.433, 2.417, 5.659], [6.423, 10.64, 5.171], [9.879, 7.412, 9.253], [2.686, 9.861, 7.255], [6.084, 0.972, 2.293], [2.555, 3.866, 10.303], [10.074, 2.944, 0.555], [9.773, 3.075, 3.607]], "Si": [[1.578, 8.289, 3.309], [10.486, 10.596, 2.744], [8.919, 4.093, 0.449], [10.602, 1.48, 0.103], [2.51, 7.644, 0.422], [3.441, 5.139, 9.879], [10.771, 8.388, 10.152], [4.486, 9.457, 10.35], [9.242, 5.649, 5.95], [5.65, 5.042, 2.454], [2.847, 4.528, 7.181], [6.06, 1.135, 5.72], [1.163, 10.115, 7.761], [8.833, 6.201, 9.082], [4.775, 0.892, 8.561], [5.467, 4.666, 7.89], [10.93, 2.102, 4.129], [1.296, 6.202, 5.546], [5.844, 10.422, 1.751], [8.539, 9.148, 1.417], [10.009, 10.308, 5.646]]}}, "structure_relaxed_by_dft": {"cubic_cell_side_angstrom": 10.916, "positions_angstrom": {"Al": [[10.086, 1.222, 8.085], [2.009, 2.352, 9.229], [8.602, 4.424, 3.503], [5.249, 7.85, 3.774], [8.474, 7.866, 3.949], [6.928, 6.994, 7.645], [6.256, 9.057, 5.762], [2.938, 8.669, 5.979], [8.086, 3.235, 6.898], [6.359, 3.225, 9.799], [5.721, 2.514, 3.009], [0.162, 3.651, 6.752], [5.613, 6.415, 10.598]], "Ba": [[7.645, 10.139, 9.183], [1.764, 4.079, 1.779], [2.706, 1.026, 5.195]], "N": [[3.462, 6.271, 0.075], [10.471, 0.384, 4.294], [10.892, 5.358, 6.118], [8.54, 6.147, 7.363], [5.114, 4.697, 9.575]], "O": [[0.333, 9.146, 2.71], [7.241, 6.623, 9.437], [5.616, 6.025, 7.111], [5.338, 9.247, 2.736], [5.003, 0.852, 6.903], [4.934, 6.193, 3.376], [2.525, 7.883, 2.033], [9.56, 9.099, 0.164], [10.664, 0.545, 1.453], [6.826, 8.66, 7.326], [1.955, 7.339, 6.429], [1.171, 6.817, 3.987], [9.295, 4.999, 10.028], [4.606, 3.716, 2.269], [2.94, 8.911, 10.466], [6.845, 7.891, 4.569], [8.983, 4.908, 1.831], [7.527, 3.336, 0.104], [4.317, 3.745, 7.094], [1.336, 2.172, 3.279], [8.472, 4.241, 5.537], [4.696, 10.512, 0.553], [5.203, 1.982, 4.598], [4.594, 8.467, 5.405], [8.357, 7.722, 2.201], [2.951, 5.59, 8.316], [2.459, 4.951, 5.643], [4.865, 10.198, 8.945], [9.691, 2.928, 7.669], [6.188, 5.709, 1.14], [7.126, 9.816, 0.854], [9.632, 0.972, 9.782], [1.151, 1.67, 10.546], [6.807, 4.055, 3.222], [8.852, 10.143, 2.584], [8.986, 6.207, 4.37], [0.876, 7.5, 0.056], [5.456, 8.141, 10.331], [3.411, 1.516, 8.831], [7.338, 1.893, 6.238], [0.395, 9.738, 6.425], [2.338, 9.216, 4.383], [6.01, 1.585, 9.309], [1.686, 3.429, 7.689], [0.528, 9.434, 9.12], [9.277, 0.143, 6.957], [6.884, 3.81, 8.082], [0.911, 0.856, 8.01], [9.257, 8.978, 5.061], [0.421, 2.404, 5.632], [6.51, 10.62, 5.143], [9.825, 7.436, 9.219], [2.698, 9.863, 7.281], [6.076, 1.003, 2.232], [2.522, 3.793, 10.189], [10.101, 2.979, 0.562], [9.707, 3.049, 3.582]], "Si": [[1.587, 8.289, 3.299], [10.398, 10.548, 2.768], [8.908, 4.097, 0.461], [10.573, 1.483, 0.13], [2.488, 7.601, 0.414], [3.408, 5.084, 9.835], [10.728, 8.385, 10.14], [4.468, 9.401, 10.311], [9.244, 5.664, 5.92], [5.597, 5.039, 2.463], [2.86, 4.483, 7.138], [6.075, 1.132, 5.684], [1.185, 10.144, 7.791], [8.815, 6.191, 9.058], [4.784, 0.854, 8.517], [5.455, 4.643, 7.867], [10.863, 2.082, 4.112], [1.327, 6.195, 5.522], [5.81, 10.409, 1.732], [8.473, 9.093, 1.416], [9.971, 10.289, 5.659]]}}, "run_times": ["melt and quench on the learned potential PET-MAD-S 1.6 (with VASP's single points, to correct its pressure), 6 runs (99 to 102 atoms): 7,071 to 8,242 s each on 4 vCPUs (AMD EPYC).", "r²SCAN+rVV10 relaxation in VASP, 6 runs (99 to 102 atoms): 529 to 771 s each on 16 vCPUs (AMD EPYC, Intel Xeon).", "r²SCAN response to a field in VASP, 4 runs (99 to 102 atoms): 1,437 to 3,379 s each on 16 vCPUs (AMD EPYC).", "r²SCAN+rVV10 force constants in VASP, 4 runs (99 to 102 atoms): 777 to 929 s each on 16 vCPUs (AMD EPYC).", "r²SCAN+rVV10 elastic constants in VASP, 6 runs (99 to 102 atoms): 677 to 1,478 s each on 16 vCPUs (AMD EPYC, Intel Xeon).", "HSE06 levels in VASP, 4 runs (99 to 102 atoms): 150 to 272 s each on 16 vCPUs (AMD EPYC, Intel Xeon).", "r²SCAN optical spectrum in VASP, 4 runs (99 to 102 atoms): 458 to 733 s each on 16 vCPUs (AMD EPYC, Intel Xeon)."]}